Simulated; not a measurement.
{"formula": "La4OS4Cl2", "space_group": "Cmc2_1", "property": "band gap", "method": {"name": "HSE06, without phonons or spin–orbit coupling, but for the values that name the coupling", "program": "dft", "known_error": "In our tests on 150 semiconductors to which it gave 1 to 4 eV, HSE06 missed the measured gap by 0.3 eV on average, and was up to about 1 eV too narrow in ionic ones."}, "notes": ["Coordinates of k are in the reciprocal axes of the conventional cell."], "values": {"band_gap_eV": 3.9, "gap_type": "indirect, but nearly direct", "valence_top_at": "Γ", "conduction_bottom_at": "zone-boundary point k = (0, 1, 0)", "least_direct_gap_eV": 3.91, "least_direct_gap_at": "zone-boundary point k = (0, 1, 0)", "band_gap_with_spin_orbit_eV": 3.87}, "structure": {"cell": {"a": 9.271, "b": 16.351, "c": 7.045}, "sites": [["La", "4a", 0, 0.1808, 0], ["La", "4a", 0, 0.3054, 0.4494], ["La", "8b", 0.2083, 0.1001, 0.4682], ["O", "4a", 0, 0.1676, 0.3463], ["S", "4a", 0, 0.039, 0.7492], ["S", "4a", 0, 0.3675, 0.0711], ["S", "8b", 0.2073, 0.239, 0.7327], ["Cl", "8b", 0.201, 0.4338, 0.5716]], "relaxed_in": "r²SCAN", "starting_structure": "a calculated one from the Materials Project"}, "ground_state": {"method": "r²SCAN", "program": "dft", "energy_above_hull_meV_per_atom": 16, "band_gap_eV": 3.21, "magnetic_order": "none"}, "notes_on_the_results": {"notes": ["The gap with spin–orbit coupling is HSE06's, less the 0.03 eV that the coupling takes from the gap in r²SCAN on this structure."]}, "run_times": {"this_property": ["HSE06 single point with band energies (22 atoms, 12 k-points, bands at 3 k-points): 65 s on 16 vCPUs (Intel Xeon).", "r²SCAN+SOC single point with band energies (22 atoms, 24 k-points, with a search for the band edges over many further k-points): 5.9 min on 16 vCPUs (Intel Xeon).", "Together these used 1.9 vCPU-hours.", "Of these, the runs added for a study of the band edges with spin–orbit coupling (methods run: r²SCAN+SOC) used 94 vCPU-minutes.", "A calculation may also rest on runs that weren't added for it."]}}